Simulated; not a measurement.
{"formula": "Ba2MgAs2", "space_group": "Cmc2_1", "property": "point defect", "of": {"defect": "Mg vacancy"}, "method": {"name": "r²SCAN+rVV10 supercell at one k-point, searched from several starting structures in PBEsol, corrected for its size, and set against HSE06's band edges", "program": "VASP 6.6.1, with our DFT code for the band edges and the permittivity, and pydefect 0.10.1 for the correction", "known_error": "This sort of defect wasn't checked systematically, but donors' levels deeper than 0.1 eV were 0.4 eV from measured ones on average, and anion vacancies' 0.6 eV, and localised holes were up to 0.8 eV too deep; formation energies were 0.5 eV off for Schottky and Frenkel pairs, nearly all in halides, and a like calculation of neutral oxygen vacancies was 0.8 eV off."}, "notes": ["Charges from +4 to −2 were calculated, in a supercell of 50 atoms whose images lie 12.1 Å apart. There, at one mean-value k-point, away from Γ, VASP relaxed 27 defect structures with PBEsol, and then, with r²SCAN+rVV10, the best at each charge that the defect held. A relaxation stops, often at its first step in the second functional, once it is predicted to gain under 4 meV more in the first or 8 meV in the second, and that gain is counted. One that runs out of steps may have up to 50 meV left. The size correction (after Kumagai and Oba) uses a static permittivity of 15.2 to 15.7 by axis.", "At a charge of 0 or above, the vacancy's holes can bond the anions around it in many ways. So further starting structures brought those anions together, or moved one towards the empty site. The most promising new structures, if any, were also relaxed in r²SCAN+rVV10, and count where it finds them clearly lower. A still lower one isn't ruled out.", "Only the nearest neighbours are listed, so longer bonds may be left out.", "The remaining notes are on the crystal's structure and ground state.", "The gap in r²SCAN+rVV10 is typically 20 to 30% too narrow, by our tests."], "caution": "Some of these results are doubtful; see the notes after them.", "structure": {"cell": {"a": 4.58, "b": 17.3, "c": 8.138}, "sites": [["Ba", "4a", 0, 0.0422, 0], ["Ba", "4a", 0, 0.2037, 0.3275], ["Mg", "4a", 0, 0.4072, 0.1411], ["As", "4a", 0, 0.168, 0.7135], ["As", "4a", 0, 0.4437, 0.8031]], "relaxed_in": "r²SCAN+rVV10", "starting_structure": "a calculated one from the Open Quantum Materials Database"}, "values": {"host_band_gap_eV": 1.46, "stable_charges": null, "transition_levels": [{"charges": "0/-1", "above_valence_band_eV": null, "below_conduction_band_eV": null}, {"charges": "-1/-2", "above_valence_band_eV": 0.25, "below_conduction_band_eV": 1.21}], "formation_energy_with_fermi_level_at_valence_band_top_eV": {"0": null, "-1": 2.41, "-2": 2.66}, "formation_energy_with_fermi_level_in_mid_gap_eV": 1.2, "growth_for_these_energies": {"favours_the_defect": "most", "chemical_potentials_from_elements_at_0_K_eV": {"Mg": -0.95}, "in_equilibrium_with": ["solid BaMg₂As₂ from the Materials Project", "solid Ba₅As₄ (structure by analogy)"]}, "opposite_growth": {"chemical_potentials_from_elements_at_0_K_eV": {"Mg": 0.0}, "in_equilibrium_with": ["elemental Mg"], "adds_to_formation_energy_eV": 0.95}, "unpaired_electrons": {"-1": 1, "-2": 0}}, "ground_state": {"method": "r²SCAN+rVV10", "program": "our DFT code", "energy_above_hull_meV_per_atom": 0, "magnetic_order": "none"}, "notes_on_the_results": {"notes": ["Aligned by the mean electrostatic potential, HSE06's valence-band top lies 0.23 eV below r²SCAN+rVV10's, and its conduction-band bottom 0.12 eV above r²SCAN+rVV10's, whose gap is 1.11 eV with the supercell's settings. Unless it is said below, a deep level stays put while those edges move, so its depth changes by that edge's shift.", "The level (0/−1) isn't given: a further hole may well be held like the one before it, but this method can't show how deeply. At the level (−1/−2) the hole is localised on a single As (one with 5 Ba and 1 Mg neighbours), though it is at the point of spreading. Its energy is taken from the orbital that it empties, in the distorted cell with that orbital filled, since r²SCAN would spread it out, and moves with the valence-band top from r²SCAN to HSE06. In our tests holes that spread this far over their neighbours came out 0.2 to 0.3 eV too deep in a cell of the usual size. So this acceptor may really be shallow.", "At a charge of −2, its 4 nearest As (at first 2.70 to 2.90 Å away) move about 0.25 Å outwards. At a charge of +2, one As atom nearby moves 2.5 Å, into the empty site, and then has 2 As at 2.55 to 2.58 Å. At a charge of −1 the defect has the localised hole. 49% of its orbital is on one As, with 8% on one Ba and 6% on another As, up to 4.9 Å away. The first As's bond to Mg, of 2.60 Å, lengthens by 0.16 Å, and its 5 bonds to Ba, of 3.14 to 3.85 Å, lengthen by between 0.05 and 0.25 Å.", "At a charge of +4 it or the atoms near it can rearrange, but the best such structure that was found misses being stable by 0.07 eV where it comes nearest: one As atom nearby moves 3.0 Å, into the empty site, and then has 3 As at 2.51 to 2.61 Å.", "The following capture's numbers are only for information, and aren't settled, since the energy of one of its two charges isn't. At a charge of +2 the defect can capture an electron from the conduction-band bottom, which frees 1.07 eV. The atoms then rearrange, by 30.5 amu^½ Å in mass-weighted distance, and give 0.30 eV to phonons, so the emission peaks at 0.77 eV. Of that relaxation, 0.09 eV is the correction for the cell's size, mostly for the ions' polarisation beyond it. The motion and its forces are only those within the cell. An atom moves by 1.5 Å or more, so that distance is too long if a like site lies nearer. By the forces that set off that motion, the phonons' mean energy is 14 meV, and so the Huang–Rhys factor is 21. That makes the band 0.15 eV wide at half its height in the cold, and 0.30 eV at 300 K. The two states' parabolas cross 0.49 eV up, which is the classical barrier to capture without light. Any error in HSE06's gap passes into these energies. This capture is at the level (+2/+1), 0.39 eV above the valence-band top and 1.07 eV below the conduction-band bottom. That isn't among the levels above, since the state at a charge of +1 misses being stable by 0.20 eV where it comes nearest. In that state, with one unpaired electron and 68% of the atoms' spin on one Mg, four As and three Ba, one As atom nearby moves 2.6 Å, into the empty site, and then has 2 As at 2.53 to 2.59 Å.", "These further numbers aren't settled. By r²SCAN+rVV10's own states, at +4, +3, +2, +1, 0, −1 and −2, without the trapped one, (0/−1) lies 0.08 eV inside the valence band, and (+2/−2) lies 0.21 eV above the valence-band top. A carrier in a wide orbital is counted from its band edge there, and moves with it from r²SCAN to HSE06. The energy of so spread a hole depends on the cell. At its one k-point, the perfect crystal's highest filled level lies 0.19 eV below the valence-band top.", "Whether a charge more positive than 0 is stable isn't known, since that turns on an energy that this method can't give.", "These numbers aren't settled, and are only for information. The charges that came out stable are +2, −1 and −2. With the Fermi level at the valence-band top, the formation energy came out at 1.91 eV at a charge of +4, 1.87 eV at +3, 1.84 eV at +2, 2.23 eV at +1 and 2.38 eV or less at 0. A bound isn't a run's energy, but that of the next charge with a weakly bound carrier added. Counted from the valence-band top, the runs put the level (+2/−1) at 0.19 eV.", "With the Fermi level less than 0.13 eV below the conduction-band bottom its energy is below zero, so it would form until it had pushed the Fermi level back.", "Another form of this crystal is 2 meV per atom lower, so this one may be unstable to a distortion that this supercell can't hold."]}, "run_times": {"this_property": ["Our DFT code, r²SCAN single point, 2 runs (10 atoms): 12 s (36 k-points) and 25 s (144 k-points) on 4 vCPUs (AMD EPYC).", "Our DFT code, r²SCAN single point with band energies, 2 runs (10 atoms, 36 k-points): 18 s (bands at 17 k-points) and 36 s (bands at 62 k-points) on 4 vCPUs (AMD EPYC).", "Our DFT code, HSE06 single point with band energies (10 atoms, 48 k-points, bands at 2 k-points): 2.8 min on 16 vCPUs (AMD EPYC).", "Our DFT code, r²SCAN single point with band energies (10 atoms, 80 k-points, bands at 4 k-points): 18 s on 4 vCPUs (AMD EPYC).", "Our DFT code, r²SCAN DFPT Γ-point phonons, permittivity and Born charges with their ground state (10 atoms, 80 k-points, further k-points of its own for the field's response): 79 s on 16 vCPUs (AMD EPYC).", "pydefect, finite-size charge corrections, 34 runs: 2 to 4 s each on 4 vCPUs, summing to 77 s.", "Its runs, timed or not, include those on the perfect crystal, and any on an element, but not those behind its hull of competing phases."]}}